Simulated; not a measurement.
{"formula": "Ag2Co2NpS6", "space_group": "C2/m", "property": "relaxed structure and formation energy", "method": {"name": "r²SCAN", "program": "dft", "known_error": "On compounds of Pa to Cm in our tests, with or without rVV10, it missed over 50 measured formation enthalpies by 0.07 to 0.08 eV per atom and 147 volumes by 2.2% on average."}, "notes": ["A learned potential took the relaxation's first steps, and DFT finished it. No distortion of lower symmetry was looked for, except any that an order of spins or orbitals brings, so the crystal may be unstable against one.", "The values with spin–orbit coupling rest on a further run, with no atom moved and the spins started along c. All the others leave it out. With Pa to Cm we haven't tested the coupling's effect on the formation energy against measurement, and it can differ much between functionals and between programs.", "The hull is built from a list of measured and predicted phases of these elements, in the same method. Most of those were relaxed by a learned potential and then loosely by DFT, which in a few left the potential's cell as it was.", "In our tests the cohesive energies of 22 transition metals missed by 0.4 eV per atom on average, and a compound carries its elements' errors in proportion.", "In our tests the cohesive energies of Th to Cm missed by up to 1 eV per atom.", "A label such as S1 counts that element's sites, in the structure's order.", "Our list of phases has no other structure of this formula, so none was compared.", "A partly filled 5f shell has several states in r²SCAN, and a calculation can end in one that is up to 0.1 eV per atom above the lowest, with another gap and another ranking of the magnetic orders.", "The moments on neptunium are the spins alone, without the orbital moment, which opposes the spin and is usually as large or larger. The real moments on neptunium, and their order, may be quite different, or they may vanish.", "Neptunium has no stable isotope, so this crystal is radioactive.", "r²SCAN can choose the wrong magnetic order, or give one to a crystal that really has none."], "caution": "Some of these results are doubtful; see the notes after them.", "values": {"formation_energy_eV_per_atom": -0.72, "energy_above_hull_meV_per_atom": 89, "cohesive_energy_eV_per_atom": 4.11, "band_gap_eV": 0.36, "gap_is_direct": false, "least_direct_gap_eV": 0.57, "density_g_per_cm3": 6.35, "volume_Å3_per_atom": 18.15, "magnetic_order": "ferromagnetic", "kind_of_order_is_decided_in_this_method": false, "net_moment_μB_per_formula_unit": 3.0, "formation_energy_with_spin_orbit_eV_per_atom": -0.717, "band_gap_with_spin_orbit_eV": 0.3, "dimensions_of_bonding": 3, "is_polar": false, "nearest_neighbours_Å": {"Co–S": 2.29, "Np–S": 2.66, "Ag–S": 2.73}, "neighbours": {"Ag": "6 S (2 at 2.73, 2 at 2.77 and 2 at 2.78 Å) and 1 Ag at 2.96 Å", "Co": "6 S (2 at 2.29 and 4 at 2.31 Å) [CoS₆ octahedron, angles 83 to 101°]", "Np": "6 S (2 at 2.66 and 4 at 2.67 Å) [NpS₆ octahedron, angles 83 to 97°]", "S1": "2 Co at 2.31 Å (97° apart), 1 Np at 2.66 Å and 2 Ag at 2.77 Å", "S2": "2 Co at 2.29 and 2.31 Å (97° apart), 1 Np at 2.67 Å and 2 Ag at 2.73 and 2.78 Å"}, "shortest_distances_of_other_pairs_Å": {"Co–Co": 3.44, "Co–Np": 3.45, "Ag–Np": 3.65, "Ag–Co": 3.86}, "lowest_mixture_of_other_formulas": [{"formula": "AgCoS2", "space_group": "R-3m", "share_of_atoms": 0.727, "formation_energy_eV_per_atom": -0.405, "structure_is_from": "OQMD"}, {"formula": "Np3S5", "space_group": "Pnma", "share_of_atoms": 0.182, "formation_energy_eV_per_atom": -2.105, "structure_is_from": "the Materials Project"}, {"formula": "NpS3", "space_group": "P2_1/m", "share_of_atoms": 0.091, "formation_energy_eV_per_atom": -1.451, "structure_is_by_analogy": true}], "energy_above_that_mixture_meV_per_atom": 89}, "structure": {"cell": {"a": 5.953, "b": 10.414, "c": 6.67, "beta": 105.06}, "sites": [["Ag", "4g", 0, 0.1419, 0], ["Co", "4h", 0, 0.333, 0.5], ["Np", "2c", 0, 0, 0.5], ["S", "4i", 0.322, 0, 0.2889], ["S", "8j", 0.2499, 0.1926, 0.7103]], "relaxed_in": "r²SCAN", "before_relaxation": {"source": "a calculated one from the Alexandria database", "space_group": "C2/m", "cell": {"a": 5.928, "b": 10.328, "c": 6.66, "beta": 102.94}, "sites": [["Ag", "4g", 0, 0.1401, 0], ["Co", "4h", 0, 0.3333, 0.5], ["Np", "2c", 0, 0, 0.5], ["S", "4i", 0.3287, 0, 0.2919], ["S", "8j", 0.2403, 0.1913, 0.7087]]}}, "notes_on_the_results": {"notes": ["Another state ties with parallel spins, which are shown by convention.", "Through its 6 S, Ag shares edges with 3 Ag, 4 Co and 2 Np, and corners with 4 Co and 2 Np. Through its 6 S, Co shares edges with 4 Ag, 3 Co and 3 Np, and corners with 4 Ag. Through its 6 S, Np shares edges with 4 Ag and 6 Co, and corners with 4 Ag.", "The formation energy is relative to fcc Ag, ferromagnetic fcc Co (lower in r²SCAN than its usual form), α-Np and orthorhombic S₈.", "The magnetic order is undecided, since the lowest states are too close to rank with confidence.", "The gap depends on the order: in r²SCAN and on the same k-points, another state, with opposed spins and no net moment, has a gap that is 0.13 eV wider.", "The band gap runs from the top of the valence bands at a point near k = (0, 0.44, 0) in the majority spin to the bottom of the conduction bands at a point near k = (0.25, 0.97, 0.36) in the other. The least direct gap within one spin lies at the zone-boundary point k = (0.5, 0.5, −0.5). r²SCAN puts the filled 5f levels of neptunium too high and the empty ones too low, so the real gap may be much wider than r²SCAN's. Here k is in the reciprocal axes of the conventional cell.", "Spin–orbit coupling changes the gap by at most a third, and on average narrows the direct gaps by under a third of the least one, so the bands are taken not to be inverted by it."]}, "run_times": {"relaxation_and_ground_state": ["The learned potential PET-OMat, first guess at the structure, which DFT may not use (11 atoms): 6 s on 4 vCPUs (AMD EPYC).", "r²SCAN single point, 6 runs (11 atoms): from 31 s (80 k-points, light settings) to 63 s (60 k-points, spin-polarised) on 4 vCPUs (Intel Xeon), summing to 4.6 min.", "r²SCAN single point, 16 runs (spin-polarised): from 24 s (22 atoms, 40 k-points, light settings) to 6.1 min (22 atoms, 80 k-points, light settings) on 16 vCPUs, summing to 24 min.", "r²SCAN relaxation (11 atoms, 96 k-points, spin-polarised, 9 steps): 1.8 min on 16 vCPUs (Intel Xeon).", "r²SCAN single point with band energies, 3 runs (11 atoms, 240 k-points, spin-polarised): from 53 s (bands at 218 k-points) to 56 s (bands at 17 k-points) on 16 vCPUs (Intel Xeon), summing to 2.8 min.", "r²SCAN single point with band energies (11 atoms, 80 k-points, bands at 18 k-points, spin-polarised): 57 s on 4 vCPUs (Intel Xeon).", "r²SCAN+SOC single point with band energies, 2 runs (11 atoms, 80 k-points): 2.7 min (bands at 18 k-points) and 6.1 min (with a search for the band edges over many further k-points) on 16 vCPUs (Intel Xeon).", "Together these used 10 vCPU-hours."]}}